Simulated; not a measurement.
{"formula": "Tl4Sc3USe8", "space_group": "R-3m", "property": "refractive index and optical absorption", "method": {"name": "r²SCAN+rVV10 by independent particles, moved to HSE06's gap, without excitons, local fields, phonons or spin–orbit coupling", "program": "dft", "known_error": "In our test on PbTe, whose gap spin–orbit coupling nearly closes, this method falsely made it a solar cell of 28% efficiency."}, "notes": ["Spin–orbit coupling, which is left out, splits a partly filled f shell, and may change the gap and this spectrum markedly.", "The onsets share the error of HSE06's gap. We have no test on such magnets, and in our tests on four magnetic dioxides of actinides HSE06 missed the measured gap by 0.3 eV on average.", "The remaining notes are on the crystal's structure and ground state.", "A partly filled 5f shell has several states in r²SCAN, and a calculation can end in one that is up to 0.1 eV per atom above the lowest, with another gap and another ranking of the magnetic orders.", "The ground state's moments on uranium are the spins alone, without the orbital moments that spin–orbit coupling brings. The real moments on uranium, and their order, may be quite different, or they may vanish.", "r²SCAN puts the filled 5f levels of uranium too high and the empty ones too low, so the real gap may be much wider than r²SCAN's.", "The ground state's band edges weren't searched for again with spin–orbit coupling, so its gap with that may be too wide. The ground state's two gaps alone don't show whether spin–orbit coupling has inverted the bands.", "With spin–orbit coupling a gap in r²SCAN+rVV10 is usually too narrow, unless the bands are inverted, so it needn't be nearer the real one than the gap without.", "r²SCAN+rVV10 can choose the wrong magnetic order, or give one to a crystal that really has none."], "caution": "Some of these results are doubtful; see the notes after them.", "values": {"refractive_index_at_long_wavelengths": 3.11, "electronic_permittivity": 9.68, "refractive_index_at_589_nm": 2.86, "refractive_index_at_589_nm_by_polarisation": {"across c": 2.71, "along c": 3.15}, "birefringence_at_long_wavelengths": 0.176, "birefringence_at_589_nm": 0.487, "abbe_number": null, "onset_of_direct_absorption_at_1_per_μm_eV": 0.91, "onset_above_band_gap_eV": 0.15, "onset_of_direct_absorption_at_10_per_μm_eV": 1.42, "direct_absorption_at_589_nm_per_μm": 2.6, "efficiency_of_an_ideal_solar_cell_0.5_μm_thick_by_direct_absorption_percent": 22.1}, "structure": {"cell": {"a": 8.01, "c": 23.114}, "sites": [["Tl", "3a", 0, 0, 0], ["Tl", "9e", 0.5, 0, 0], ["Sc", "9d", 0.5, 0, 0.5], ["U", "3b", 0, 0, 0.5], ["Se", "6c", 0, 0, 0.2312], ["Se", "18h", 0.1588, 0.8412, 0.0996]], "relaxed_in": "r²SCAN+rVV10", "starting_structure": "a calculated one from the Alexandria database"}, "ground_state": {"method": "r²SCAN+rVV10", "program": "dft", "energy_above_hull_meV_per_atom": 18, "magnetic_order": "antiferromagnetic"}, "notes_on_the_results": {"notes": ["Spin–orbit coupling takes much of r²SCAN+rVV10's gap, so this spectrum, which lacks it, may be far from the real one.", "Every transition is moved up by 0.54 eV, which makes the least direct gap 0.80 eV, as in HSE06. The band gap in HSE06 is 0.76 eV, and without phonons nothing is absorbed between the two. The calculated cell, of 32 atoms, is nearly 8 copies of a smaller one, whose bands it folds together, so the least direct gap here may be an indirect gap of that smaller cell.", "The transition across r²SCAN+rVV10's least direct gap is forbidden or nearly so: its Kane energy 2|p|²/m is under 0.01 eV. The first transition at that point whose mean Kane energy is 1 eV or more lies 2.60 eV higher.", "Some polarisation reaches 1 per μm at 0.88 eV, and at 1.04 eV all of them do, a spread of 0.16 eV. By axis, it is first reached at 0.90 eV across c and 1.04 eV along c.", "Up to 8 eV, the mean ε₂, smoothed by 0.1 eV, has peaks of 4.3 at 1.5 eV and 15 at 4.8 eV.", "Light of 589 nm lies above the direct gap, so the index there is the real part of a complex one, which we haven't tested and which can change fast with the wavelength. The mean index rises by 0.6020 from 656 to 486 nm, for an Abbe number of 3.1, which doesn't count, since the crystal absorbs at or near those wavelengths.", "Sunlight (AM1.5G) offers 57.1 mA/cm² above the band gap of 0.76 eV, of which a film 500 nm thick on a mirror, with no reflection at its front, absorbs 50.3. With only the radiative loss of a perfect absorber with that gap, a film's efficiency would be 22.1%. That is as uncertain as the absorption near the edge.", "The shift exceeds the gap that it corrects, so the strength of the absorption near the edge is uncertain. Where that absorption is strong, the index is uncertain too, even at long wavelengths. In a magnet one shift for all transitions is crude, and those within an ion's own shell, which colour many such crystals, are missing. With Tl and uranium, spin–orbit coupling could lower the edge by anything from almost nothing to about 1.2 eV, and no value from this spectrum is corrected for that. If p, d or f levels of Tl and uranium form a band edge, spin–orbit coupling mixes them, which can brighten a weak or forbidden transition, though not one that parity forbids, and can shrink the spread between polarisations. r²SCAN+rVV10 misplaces the f levels of uranium, so the transitions from or to them are unreliable.", "The order of its spins splits polarisations that the given structure makes alike, so the spread of the onsets is unsure, and the birefringence may owe something to that order."]}, "run_times": {"this_property": ["HSE06 single point with band energies, 3 runs (32 atoms, 9 k-points, spin-polarised): from 22 min (bands at 6 k-points) to 34 min (bands at 5 k-points) on 32 vCPUs (Intel Xeon), summing to 88 min.", "PBEsol+U single point (32 atoms, 4 k-points, spin-polarised): 7.2 min on 16 vCPUs (Intel Xeon).", "PBEsol+U single point (32 atoms, 4 k-points, spin-polarised): 59 s on 4 vCPUs (Intel Xeon).", "PBEsol+U search for the lowest filling of the orbitals (32 atoms, 4 k-points, spin-polarised, light settings): 7.4 min on 16 vCPUs (Intel Xeon).", "r²SCAN+rVV10 single point with independent-particle optics, 2 runs (32 atoms, 64 k-points, spin-polarised): 5.4 min (1 k-point for the optics, 95 empty bands) and 1.9 h (207 empty bands, k·p interpolation between the k-points) on 16 vCPUs (Intel Xeon).", "Together these used 82 vCPU-hours."]}}